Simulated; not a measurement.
{"what": "Modifying a surface, as before an etch: added HF, on GaN(10-10), with one OH on each top Ga and one H on each top N", "coverage": "4 HF molecules in the cell, which is 4.1 per nm², or 2/3 for each (1×1) cell of the unreconstructed face", "series": "The coverage changes, through 1, 2, 4, 6 and 8 in the cell.", "method": "Plane-wave PAW DFT in our DFT code, with a smooth cutoff centred on 570 eV, a Γ-centred 2×2 mesh, a dipole correction, and Gaussian smearing of 0.02 eV, extrapolated to zero. Slabs and gases were relaxed in r²SCAN+rVV10. RPBE, rev-vdW-DF2 and HSE06 are single points on the r²SCAN+rVV10 structures and lattice, and of those only rev-vdW-DF2 has dispersion. The cell keeps the untreated lattice, so a modified layer can be strained. Energies have no zero-point, thermal or spin–orbit terms, and none is a barrier. Each slab's energy had a search for lower electronic states, spin-polarised ones included (a lighter one in HSE06). Each gas is the lowest of a few shapes, in each functional's own lowest spin, which needn't be the measured ground state.", "starting_surface": "Ga₄₈H₂₄N₄₈O₁₂, over 98.6 Å². The slab was cut from the bulk crystal, with 4 bilayers and the same ending on its back. That and the lowest 2 bilayers are held. The best arrangements from annealing with the learned potential PET-MAD-S were at most 0.01 eV lower in DFT.", "search": "Basin hopping with short anneals, on the learned potentials PET-MAD-XS and PET-MAD-S (1.6), which have no spin, tried 7,567 structures, with the added atoms on the surface, in its bonds and beneath it. From the lowest, 400 more were tried on another learned potential. The lowest structures at a neighbouring coverage (after a further search) and with other added elements were also tried here, first on a learned potential. The structure shown was missed by this coverage's own search, and found by a further search from a neighbouring coverage's lowest. The surface's own atoms could move, but none was added or lost. A structure didn't count if a molecule had come off (but for a hydride that hydrogen bonds hold), if two like added atoms had bonded, if one lay among the held atoms, or if it stood over 6 Å above the starting top. DFT calculated 21 of them and relaxed 13, with PET-MAD-S choosing the optimiser's steps. The lowest in this cell needn't be the real surface's form, nor one that it can reach.", "known_errors": "This surface's values haven't been checked against measurements. On elemental metals, r²SCAN+rVV10 overbound 14 measured adatoms by a mean 12% of their bonds (0.41 eV), and RPBE erred by 5%. Against nine measured enthalpies of reactions among main-group gases, the bare electronic energies were off by a mean 2% (0.16 eV) in r²SCAN+rVV10, 8% in RPBE, 5% in rev-vdW-DF2 and 2% in HSE06. Against four of tungsten's fluorides, which also lack spin–orbit coupling, r²SCAN+rVV10 overbound by a mean 7% (0.9 eV). Removal energies haven't been checked against measurements, and aren't etch rates. They can jump by several eV between coverages, with how well the hole heals. Of about 1,600 whose remaining atoms another calculation also reached, a fifth were over 10% lower with the rest in its lowest known form. RPBE's removal energies can be far below the others'. In one test each on Si, TiN and HfO₂, relaxing the slabs in RPBE at its own volume raised them by 1, 5 and 19% (up to 0.65 eV), which closed under a fifth of that difference. A second search, twice as hard and from another seed, ended over 0.05 eV a cell above or below the first in 3 of 78 plain overlayers, and in 33 of 76 rebuilt layers. Those 33 differed by a median 3% of the mean reaction energy (0.04 eV), and four by over 10%. On the same structures and one k-point, VASP differed from our DFT code by a mean 0.7% in both 173 reaction energies (0.01 eV) and 100 removal energies (0.03 eV). Lower structures can still have been missed. A rebuilt layer's shift of levels depends on the structure that its search ended in, which all the methods share. In 76 such layers a second search moved it by a mean 22% (0.24 eV) in r²SCAN+rVV10, and by up to 2 eV, with a change of sign. It moved 78 plain overlayers' shifts by a mean 4%, and seven of those by 0.05 to 0.5 eV.", "lowest_structure_in_r²SCAN+rVV10": "Back bonds broken in the cell: 8 (6 of them to the starting surface's bridging OH, NHₓ or F). Added atoms that lie beneath a neighbour, other than H on N, O or a halogen: 0. Atoms other than H, N, O, S and halogens that lie over 1.2 Å from the starting places that they best match: 1 Ga (up to 2.5 Å; 1 lifted by over 1.5 Å, and at most 1.6). Still whole: 0 of the 4 HF. New bonds among the surface's own atoms: 1 Ga–N. New bonds to the starting surface's terminal groups aren't counted, though those can take part. Formed, and still on the surface: 2 NH₃ (1 bonded to an atom of the surface).", "reaction_energies_eV (negative is downhill)": [{"reaction": "HF(g) → HF(surface, split or whole)", "mean_from_the_starting_surface": {"r²SCAN+rVV10": -1.33, "RPBE": -0.78, "rev-vdW-DF2": -1.14, "HSE06": -1.02}, "methods_on_its_sign": "they agree", "mean_from_2_to_4_in_the_cell": {"r²SCAN+rVV10": -1.27, "RPBE": -0.69, "rev-vdW-DF2": -1.08, "HSE06": -0.98}}], "taking_off_an_atom": {"about": "The energy to take one atom of the surface into the gas, alone or with ligands from within 5 Å. PET-MAD-S ranked up to 12 unlike atoms that have enough within that reach, mostly with only their own and the nearest others, and DFT relaxed what the easiest of those left behind. That had no further search, so each value is an upper bound on its reaction's energy in this cell. A lone atom was taken from a modified site. Bonds and moves are net changes, since a like atom can drop into the hole. Only these products were tried.", "from_this_surface": [{"leaves_as": "GaF₃(g)", "its_unpaired_electrons_in_r²SCAN+rVV10": 0, "energy_eV": {"r²SCAN+rVV10": 3.89, "RPBE": 2.11, "rev-vdW-DF2": 3.33, "HSE06": 3.04}, "methods_on_the_sign": "they agree", "bonds_cut": {"Ga–O": 2}, "its_ligands": "It had 3 of its 3 ligands already.", "atoms_tried": 2, "largest_move_of_the_rest_Å": 1.25}, {"leaves_as": "NH₃(g)", "its_unpaired_electrons_in_r²SCAN+rVV10": 0, "energy_eV": {"r²SCAN+rVV10": 0.84, "RPBE": 0.37, "rev-vdW-DF2": 0.79, "HSE06": 0.59}, "methods_on_the_sign": "they agree", "its_ligands": "It had 3 of its 3 ligands already.", "atoms_tried": 6, "largest_move_of_the_rest_Å": 0.23}]}, "the_modified_layer": {"about": "All in r²SCAN+rVV10, as means over each group. For the surface's own atoms, two numbers are the values before and after the modification. Bonds are judged by distance. A back bond joins two of the starting surface's atoms, other than H and terminal groups, and counts as broken once it's 25% longer or another atom has gone into it. ICOHP (more negative for a stronger covalent bond, and not a bond energy) and the bond order ICOBI come from our DFT code's own, still provisional projection, and compare only between bonds of the same elements. Bader's charges are left out where their basins are in doubt. Löwdin's depend on the projection, and show only trends. The starting surface already has atoms like the added ones, so which count as added, here and in the structure, goes only by matching their places, and differs from the net change. That also counts any contact that has only slipped across our limit for a bond, with hardly a move.", "added_atoms": [{"atoms": "3 F, bonded to 1 Ga", "height_over_those_Å": 0.45, "Bader_charge_e": -0.78, "Löwdin_charge_e": -0.54, "F–Ga": {"length_Å": 1.83, "range_Å": [1.79, 1.88], "ICOHP_eV": -6.02, "ICOBI": 0.54}}, {"atoms": "1 F, bonded to 2 Ga", "height_over_those_Å": 1.27, "Bader_charge_e": -0.79, "Löwdin_charge_e": -0.51, "F–Ga": {"length_Å": 2.058, "range_Å": [1.92, 2.2], "ICOHP_eV": -3.53, "ICOBI": 0.31}}, {"atoms": "4 H, bonded to 1 N", "height_over_those_Å": 0.47, "Bader_charge_e": 0.42, "Löwdin_charge_e": 0.33, "H–N": {"length_Å": 1.023, "ICOHP_eV": -8.98, "ICOBI": 0.84}}], "net_change_in_the_count_of_H_atoms, by_their_bonds_to_atoms_other_than_H": {"H on N": 6, "H on O": -2}, "lowest_and_highest_added_atom_over_the_starting_top_Å": [-2.52, 1.36], "mean_distance_to_the_nearest_like_added_atom_Å": {"H": 2.76, "F": 2.94}, "the_surface's_atoms": [{"atoms": "2 Ga, bonded to 1 F of the added atoms", "rise_Å": 0.17, "Bader_charge_e": [1.75, 1.86], "change_of_Löwdin_charge_e": 0.07, "back_bonds_an_atom": {"before": 3.0, "kept": 2.5, "broken": 0.5}, "kept_back_bonds": {"to": "N", "length_Å": [1.945, 1.992], "ICOHP_eV": [-5.52, -5.05], "ICOBI": [0.644, 0.584]}}, {"atoms": "1 lifted Ga, bonded to 3 F of the added atoms", "rise_Å": 1.65, "Bader_charge_e": [1.75, 2.1], "change_of_Löwdin_charge_e": 0.35, "back_bonds_an_atom": {"before": 3.0, "kept": 0.0, "broken": 3.0}}, {"atoms": "1 N, bonded to 1 H of the added atoms", "rise_Å": -0.01, "Bader_charge_e": [-1.67, -1.52], "change_of_Löwdin_charge_e": 0.05, "back_bonds_an_atom": {"before": 4.0, "kept": 3.0, "broken": 1.0}, "kept_back_bonds": {"to": "Ga", "length_Å": [1.938, 1.942], "ICOHP_eV": [-5.73, -5.64], "ICOBI": [0.67, 0.653]}}, {"atoms": "1 lifted N, bonded to 1 H of the added atoms", "rise_Å": 1.93, "Bader_charge_e": [-1.51, -1.29], "change_of_Löwdin_charge_e": 0.14, "back_bonds_an_atom": {"before": 3.0, "kept": 0.0, "broken": 3.0, "new": {"Ga": 1.0}}}, {"atoms": "1 lifted N, bonded to 2 H of the added atoms", "rise_Å": 2.63, "Bader_charge_e": [-1.51, -1.12], "change_of_Löwdin_charge_e": 0.04, "back_bonds_an_atom": {"before": 3.0, "kept": 0.0, "broken": 3.0}}], "broken_back_bonds_in_the_cell": 8, "held_by_hydrogen_bonds_alone": {"NH₃": 1}}, "levels_eV": {"about": "The edges are the highest filled and lowest empty levels on the mesh, from the vacuum over the top face. The whole slab's are often states of its untreated back, so the upper half's take only levels with a third or more of their weight above about the starting slab's middle, and can jump by 1 eV or more as a level crosses that share. They are a thin slab's, which may be surface states, and aren't the bulk's ionisation energy or electron affinity.", "edges": {"r²SCAN+rVV10": {"before": {"whole_slab": [-6.52, -3.6], "upper_half": [-6.52, -3.6]}, "after": {"whole_slab": [-6.49, -3.55], "upper_half": [-6.49, -3.55]}}, "HSE06": {"before": {"whole_slab": [-7.1, -3.27], "upper_half": [-7.1, -3.27]}, "after": {"whole_slab": [-7.08, -3.22], "upper_half": [-7.08, -3.22]}}}, "rise_of_the_vacuum_level_over_the_held_atoms'_potential": {"r²SCAN+rVV10": -0.04, "RPBE": -0.04, "rev-vdW-DF2": -0.04, "HSE06": -0.04}}, "other_structures": {"others_that_r²SCAN+rVV10_relaxed_to_within_0.01_to_0.2_eV_a_cell": 0, "some_with_other_sites_or_bonds (which needn't be the next lowest)": [{"r²SCAN+rVV10_energy_above_this_one_eV_a_cell": 0.27, "added_atoms": "3 F bonded to 1 Ga; 3 H bonded to 1 N; 1 F bonded to 2 Ga; 1 H bonded to 1 O. Broken bonds of the surface's own: 5."}, {"r²SCAN+rVV10_energy_above_this_one_eV_a_cell": 0.55, "added_atoms": "3 F bonded to 1 Ga; 3 H bonded to 1 O; 1 F bonded to 2 Ga; 1 H bonded to 1 N. Broken bonds of the surface's own: 4."}, {"r²SCAN+rVV10_energy_above_this_one_eV_a_cell": 1.19, "added_atoms": "4 H bonded to 1 O; 3 F bonded to 1 Ga; 1 F bonded to 2 Ga. Broken bonds of the surface's own: 0."}]}, "structure": {"about": "Relaxed in r²SCAN+rVV10, in Cartesian Å, and without its 78 deepest atoms.", "cell": [[10.845, 0.0, 0.0], [-4.937, 9.095, 0.0], [0.0, 0.0, 33.0]], "added": ["H 0.60 6.13 16.88", "H 0.67 4.79 15.96", "F 3.14 0.74 15.93", "F 5.83 2.53 15.67", "H -2.81 6.60 15.54", "F 3.94 5.67 14.80", "F 0.44 9.08 14.77", "H -0.15 8.38 13.00"], "others": ["N 0.52 5.80 15.93", "H -1.97 8.09 15.72", "H 8.05 1.09 15.68", "H 5.99 5.15 15.67", "H -0.25 2.10 15.44", "H -1.12 6.69 15.43", "H 1.30 6.20 15.42", "H 2.30 2.86 15.25", "N -2.01 7.18 15.23", "O 0.50 2.60 15.07", "O 8.79 1.05 15.06", "O 6.62 5.52 15.03", "Ga 4.45 1.61 15.01", "O 3.17 3.16 14.93", "H 4.62 8.10 14.25", "H -0.84 4.99 14.25", "H 1.60 0.54 14.24", "H 7.08 3.48 14.22", "Ga 3.08 4.50 13.54", "Ga 5.69 6.00 13.51", "Ga 8.28 1.51 13.38", "Ga -2.34 7.56 13.34", "Ga 0.18 3.01 13.31", "N 4.84 7.76 13.31", "N 1.74 0.20 13.28", "N -0.76 4.72 13.27", "N 7.30 3.17 13.27", "O 2.03 6.16 13.14", "O 4.49 1.73 13.09", "H 6.38 0.15 13.02", "Ga 3.13 7.53 12.45", "N 7.41 6.27 12.45", "N 4.68 4.71 12.44", "Ga 8.33 4.58 12.43", "N 1.87 3.29 12.43", "N 7.22 0.18 12.43", "Ga 0.00 0.01 12.42", "N -0.65 7.71 12.41", "N -0.91 1.71 12.40", "Ga 0.34 6.04 12.39", "Ga 2.77 1.59 12.37", "Ga 5.60 3.04 12.37", "Ga 4.36 5.30 10.62", "Ga 7.13 6.82 10.61", "N 3.43 7.02 10.60", "N -2.17 4.00 10.60", "Ga 1.57 3.81 10.60", "Ga 6.82 0.75 10.60", "N -4.63 8.54 10.59", "Ga -1.23 2.28 10.58", "Ga -0.91 8.35 10.58", "N 3.09 0.96 10.57", "N 0.62 5.51 10.56", "N 5.90 2.46 10.56"]}, "run_times": ["r²SCAN+rVV10 relaxation of the starting surface in our DFT code, with other functionals' single points (132 atoms): 1,837 s on 16 vCPUs (Intel Xeon).", "r²SCAN+rVV10 relaxations of a gas in our DFT code, with other functionals' single points, 3 runs (2 to 4 atoms): 56 to 1,851 s each on 8 vCPUs (AMD EPYC, Intel Xeon).", "relaxations with the treatment undone, on the learned potential PET-MAD-S (1.6): 82 s on 16 vCPUs (AMD EPYC 9755).", "HSE06 single points in our DFT code, from r²SCAN+rVV10's states, 2 runs (132 to 140 atoms): 40 to 108 s each on one H100.", "basin hopping on the learned potentials PET-MAD-XS and PET-MAD-S (1.6), 6 runs (140 atoms): 1,617 to 3,739 s each on 16 vCPUs (AMD EPYC).", "random changes to structures, with no calculation, 2 runs: 15 to 16 s each on 4 vCPUs (Intel Xeon).", "relaxations with a learned potential, and not DFT, 8 runs (140 atoms): 1 to 58 s each on one shared H100.", "r²SCAN+rVV10 relaxations of a coverage's candidates in our DFT code, with other functionals' single points, 2 runs (140 atoms): 991 to 2,588 s each on 16 vCPUs (AMD EPYC, Intel Xeon).", "r²SCAN+rVV10 relaxations of the surfaces that products leave behind, in our DFT code, with other functionals' single points (136 atoms): 3,096 s on 16 vCPUs (Intel Xeon)."]}